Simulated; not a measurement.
{"formula": "Li2MoO3(TeO3)", "space_group": "P2_1/c", "property": "relaxed structure and ground state", "method": {"name": "vdW-DF2", "program": "VASP 6.6.1", "in_general": "The crystal is relaxed with density functional theory in VASP, a plane-wave PAW code, using vdW-DF2, a nonlocal van der Waals functional, with spin. DFT starts from a learned potential's guess (PET-MAD or PET-OMat) where that lies near the starting structure, and from the starting structure too where the guess goes far. A few collinear magnetic orders are tried wherever a moment survives, and the relaxation keeps the starting symmetry unless such an order lowers it. All this is at 0 K, for perfectly ordered crystals, without zero-point energy, spin–orbit coupling or a Hubbard U. VASP gives the energies, forces and stresses, and our own optimiser moves the atoms and the cell, with the stress corrected for the finite cutoff."}, "values": {"volume_Å3_per_atom": 13.16, "density_g_per_cm3": 4.21, "formation_energy_eV_per_atom": -2.075, "band_gap_eV": 2.92, "least_direct_gap_eV": 2.97, "magnetic_order": "none"}, "structure": {"cell": {"a": 5.484, "b": 13.572, "c": 8.599, "beta": 124.67}, "sites": [["Li", "4e", 0.0277, 0.0641, 0.2354], ["Li", "4e", 0.2677, 0.1425, 0.0228], ["Mo", "4e", 0.4766, 0.0868, 0.7524], ["Te", "4e", 0.1846, 0.7129, 0.9357], ["O", "4e", 0.1763, 0.0535, 0.7709], ["O", "4e", 0.1906, 0.6881, 0.7078], ["O", "4e", 0.2242, 0.2482, 0.6905], ["O", "4e", 0.2986, 0.0217, 0.1647], ["O", "4e", 0.3078, 0.0878, 0.5049], ["O", "4e", 0.3263, 0.6522, 0.458]], "relaxed_in": "vdW-DF2", "starting_structure": "a measured one from the Crystallography Open Database", "before_relaxation": {"space_group": "P2_1/c", "cell": {"a": 5.383, "b": 13.003, "c": 8.454, "beta": 124.62}, "sites": [["Li", "4e", 0.0323, 0.07, 0.2329], ["Li", "4e", 0.2581, 0.1476, 0.0164], ["Mo", "4e", 0.4702, 0.0897, 0.7528], ["Te", "4e", 0.1861, 0.7078, 0.9346], ["O", "4e", 0.1642, 0.0534, 0.7641], ["O", "4e", 0.1935, 0.6919, 0.7115], ["O", "4e", 0.2164, 0.2489, 0.6916], ["O", "4e", 0.3038, 0.0197, 0.1633], ["O", "4e", 0.3102, 0.0909, 0.5079], ["O", "4e", 0.3346, 0.6559, 0.4671]]}}, "measured": ["Measured at 293 K: a = 5.383 Å, b = 13.003 Å, c = 8.454 Å and β = 124.62° (Nguyen and Halasyamani, Inorganic Chemistry, 2012; COD 4330275). The relaxed volume is 8.1% larger. In the measured cell, the relaxed fractional coordinates put every atom within 0.09 Å of its measured place."], "notes_on_the_results": {"notes": ["Relaxed Li₂MoO₃(TeO₃): space group P2_1/c, 40 atoms in the primitive cell, 13.16 Å³ per atom, 4.21 g/cm³", "Neighbours: Li1 has 4 O at 1.93 to 2.07 Å [LiO₄, with angles of 101 to 127°]. Li2 has 5 O at 1.99 to 2.27 Å. Mo has 6 O (3 at 1.77 to 1.80 and 3 at 2.15 to 2.48 Å) [MoO₆ octahedron, uneven bonds, angles 75 to 105°]. Te has 3 O (1 at 1.91, 1 at 1.96 and 1 at 2.01 Å) [TeO₃ trigonal pyramid]. O1 has 1 Mo at 1.80 Å and 2 Li at 1.93 and 2.27 Å. O2 has 1 Te at 2.01 Å, 1 Mo at 2.15 Å and 1 Li at 2.23 Å. O3 has 1 Te at 1.91 Å, 1 Li at 2.17 Å and 1 Mo at 2.48 Å. O4 has 1 Mo at 1.79 Å and 2 Li at 1.98 and 1.99 Å. O5 has 1 Mo at 1.77 Å and 1 Li at 1.94 Å. O6 has 1 Te at 1.96 Å, 2 Li at 2.07 and 2.14 Å and 1 Mo at 2.26 Å. The shortest Li–Li distance is 2.99 Å and Li–Mo 3.21 Å.", "Formation energy: −2.075 eV per atom, from bcc Li (space group Im-3m), bcc Mo (space group Im-3m), trigonal Te (space group P3_121) and O₂ molecules.", "Magnetism: no moments survive from a start with parallel spins.", "Band gap (vdW-DF2): 2.92 eV, indirect, from Γ to a point near k = (0.06, 0, −0.51). The least direct gap is 2.97 eV, at Γ. Here k is in the reciprocal axes of the conventional cell."]}, "run_times": {"this_calculation": ["The learned potential PET-MAD, first guess at the structure, which DFT may not use (40 atoms): 56 s on 4 vCPUs (AMD EPYC).", "VASP, vdW-DF2 single point, 2 runs (40 atoms): 3.7 min (12 k-points, spin-polarised, light settings) and 11 min (48 k-points) on 32 vCPUs.", "The learned potential PET-OMat, finite-difference Hessian to precondition DFT's relaxation (40 atoms): 14 s on 4 vCPUs (AMD EPYC).", "VASP, vdW-DF2 relaxation (40 atoms, 12 k-points, 7 steps): 20 min on 32 vCPUs (Intel Xeon).", "VASP, vdW-DF2 single point with band energies (40 atoms, 20 k-points, bands at 133 k-points): 31 min on 32 vCPUs (Intel Xeon).", "Together these used 35 vCPU-hours."]}}